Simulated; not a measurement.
{"property": "the formation energy and dipole of a step, from a vicinal face", "crystal": "fcc Co", "terrace": "(100)", "step": "the step along [011]", "vicinal_face": "(11 -1 1)", "PBEsol_sizes_ang": {"terraces' width": 13.47, "step's period": 2.45, "step's height": 1.73}, "series": ["The step along [011] on fcc Co(100), by the terraces' width", "The step along [011] between (100) terraces, on the (11 -1 1) faces of fcc crystals, by the crystal"], "method": "Plane-wave PAW DFT in VASP 6.6.1, in r²SCAN+rVV10, PBEsol, RPBE and LDA, with the dataset Co (made for PBE), a cutoff of 400 eV and 0.3 eV of first-order Methfessel–Paxton smearing, from which the energies are extrapolated to none. In rVV10, b is 11.95. PBEsol relaxed the atoms, keeping their symmetry, until no force passed 0.009 eV/Å, with rough real-space projectors and 24 k-points in the whole zone. Each method's energy is a single point on that structure, stretched to the method's own bulk lattice, on 120 k-points in PBEsol and as dense a mesh in the others. Each slab's energy includes a small correction for the truncation of its Ewald sum. The runs began ferromagnetic, with collinear spins. There is no spin–orbit, zero-point or thermal term. No reconstruction was tried, though some real faces and edges have one.", "definitions": "A vicinal face is a regular staircase of terraces and steps, each one layer high. The step's energy is the face's energy less that of its terraces, for each period or length of step, so it includes the steps' interaction at this spacing. The terraces' part is read from a straight line through the energies of relaxed flat slabs of 5 to 15 layers, whose single points have 2048 k-points, at as many Co atoms for the area projected on the terrace. That fit, and the mean that gives the terrace's work function, weight the thicker slabs more. The dipole is the fall in the work function from the flat terrace's, times the face's area for each period of step and the vacuum's permittivity, and is positive with its positive end outward. Each slab was cut from the bulk crystal with a centre of inversion, so that its two faces are alike, and no atom is held. Lengths are in Å, and atoms are listed from the outermost in. Neighbours are those within 2.94 Å as cut. An atom's move and the mean change in its distances to them are from the slab as cut. Its d centre is the mean energy of its filled d states, relative to the Fermi level. Its moment is that within its PAW sphere.", "known_errors": "This method missed our check against 13 measured step energies, some of which are free energies at high temperature. r²SCAN+rVV10's median error was 17% (PBEsol 11%, LDA 14%, RPBE 41%), within our mark of 20%, but only 61% of clearly different pairs came in the right order, where we asked for 80%. Its eight values on Cu, Ag, Pt and Pb were all within 20%, and two on TiN(100) within 31%. On Nb(110) it was five times the measured value, whose surface probably held oxygen. Its dipoles were 28% under the measured one on Cu(111), and 76% under on Pt(111). In PBEsol tests, steps' energies on Cu(111), Cu(100), Ru(0001), Mo(110) and Ir(111) stayed within ±1.5% in slabs 16 to 24 Å thick. Al's were up to 17% higher at 18 Å than at 24 Å with a denser k-mesh and wider smearing, and their dipoles were up to 3.5 times as large, or of the other sign. From 24 to 36 Å, four of Al's then stayed within ±3%, though their dipoles still moved by 10 to 28%. One on Ir(110) varied by ±9% from 18 to 30 Å, one on Pb(100) by ±10% from 18 to 24 Å, and one on Pb(111) by ±13% from 18 to 36 Å. On wide terraces of Cu and Ag, a k-mesh 1.7 times as dense each way moved them by 1 to 3%. Relaxing in each method moved those on Cu, Ru, Mo and TiN(100) by at most 0.5%. None of 13 steps found a lower structure when shaken in a cell twice as long. For cobalt, r²SCAN+rVV10 may be unreliable. Unlike PBEsol, RPBE and the LDA, it puts the fcc crystal below the hcp one in our runs, and its energies of steps on fcc Co(100) are 53 to 71% above PBEsol's.", "step_energy_meV_per_period": {"r²SCAN+rVV10": 360, "PBEsol": 213, "RPBE": 188, "LDA": 214}, "step_energy_meV_per_ang": {"r²SCAN+rVV10": 145.1, "PBEsol": 86.9, "RPBE": 74.7, "LDA": 88.2}, "agreement": "The methods agree on its sign, and their range is 71% of their mean.", "changes_in_PBEsol's_energy_per_period_in_numerical_checks": {"a slab about 13 Å thick in place of 18": "+2 meV (1%)", "a k-mesh about 1.25 times as coarse each way": "-4 meV (2%)", "the two flat slabs of the nearest thicknesses in place of the line through all": "+1 meV (1%)"}, "vicinal_face's_surface_energy_J_per_m2": {"r²SCAN+rVV10": 2.921, "PBEsol": 3.018, "RPBE": 2.258, "LDA": 3.304}, "vicinal_face's_work_function_eV": {"r²SCAN+rVV10": 4.44, "RPBE": 4.31, "LDA": 5.02}, "step_dipole_debye_per_period": {"r²SCAN+rVV10": 0.014, "RPBE": 0.041, "LDA": 0.071}, "left_out": "That work function and the dipole aren't given in PBEsol, where the runs met their tolerance on the energy before the densities had settled enough for those.", "in_PBEsol": {"missing_neighbours_per_period_beyond_the_terraces'": 1.0, "estimate_from_the_terrace's_energy_and_square_roots_of_neighbour_counts_meV_per_period": 288, "fall_in_the_step's_energy_by_relaxation_meV_per_period": 40, "slab": {"face": "(11 -1 1)", "atoms": {"Co": 57}, "thickness_in_the_terrace's_layers": 10.4, "cell_ang": [[2.448, 0.0, 0.0], [1.224, 13.576, 0.0], [0.0, 0.0, 29.5]], "upper_face's_atoms_that_lack_neighbours": ["Co at 1.22 0.06 23.38; 7 neighbours; moved by +0.00 -0.05 -0.12; bonds -2.1%; d centre -2.05 eV; 1.82 μB", "Co at 2.45 11.26 23.12; 8 neighbours; moved by +0.00 +0.00 -0.06; bonds -1.2%; d centre -2.09 eV; 1.81 μB", "Co at 2.45 8.84 22.81; 8 neighbours; moved by +0.00 +0.01 -0.05; bonds -1.0%; d centre -2.08 eV; 1.81 μB", "Co at 2.45 6.42 22.52; 8 neighbours; moved by +0.00 +0.02 -0.04; bonds -0.9%; d centre -2.07 eV; 1.81 μB", "Co at 2.45 3.97 22.20; 8 neighbours; moved by +0.00 +0.00 -0.04; bonds -1.0%; d centre -2.09 eV; 1.82 μB", "Co at 2.45 1.56 21.96; 10 neighbours; moved by +0.00 +0.01 +0.03; bonds -0.3%; d centre -2.16 eV; 1.69 μB"]}}, "terrace's_surface_energy_J_per_m2": {"r²SCAN+rVV10": 2.775, "PBEsol": 2.939, "RPBE": 2.19, "LDA": 3.225}, "terrace's_work_function_eV": {"r²SCAN+rVV10": 4.45, "PBEsol": 4.78, "RPBE": 4.36, "LDA": 5.1}, "bulk_lattices_ang": {"r²SCAN+rVV10": {"a": 3.503}, "PBEsol": {"a": 3.462}, "RPBE": {"a": 3.552}, "LDA": {"a": 3.426}}, "bulk_moments_muB": {"r²SCAN+rVV10": 1.88, "PBEsol": 1.62, "RPBE": 1.7, "LDA": 1.53}, "run_times": ["r²SCAN+rVV10 fit of a bulk lattice, in VASP (1 atoms): 258 s on 16 vCPUs (AMD EPYC).", "PBEsol fit of a bulk lattice, in VASP (1 atoms): 46 s on 16 vCPUs (Intel Xeon).", "RPBE fit of a bulk lattice, in VASP (1 atoms): 104 s on 16 vCPUs (AMD EPYC).", "LDA fit of a bulk lattice, in VASP (1 atoms): 99 s on 16 vCPUs (AMD EPYC).", "PBEsol relaxation of a slab, in VASP, 2 runs (41 to 57 atoms): 1,708 to 3,868 s each on 32 vCPUs (AMD EPYC, Intel Xeon).", "r²SCAN+rVV10 single point of a slab, in VASP (57 atoms): 15,321 s on 32 vCPUs (Intel Xeon).", "PBEsol relaxation of a slab, in VASP, 11 runs (5 to 15 atoms): 171 to 1,875 s each on 16 vCPUs (AMD EPYC, Intel Xeon).", "r²SCAN+rVV10 single point of a slab, in VASP, 12 runs (5 to 15 atoms): 587 to 11,012 s each on 16 vCPUs (AMD EPYC, Intel Xeon).", "PBEsol single point of a slab, in VASP, 3 runs (41 to 57 atoms): 3,659 to 5,794 s each on 32 vCPUs (AMD EPYC, Intel Xeon).", "PBEsol single point of a slab, in VASP, 14 runs (5 to 15 atoms): 265 to 3,512 s each on 16 vCPUs (AMD EPYC, Intel Xeon).", "RPBE single point of a slab, in VASP (57 atoms): 10,147 s on 32 vCPUs (AMD EPYC).", "RPBE single point of a slab, in VASP, 11 runs (5 to 15 atoms): 239 to 3,030 s each on 16 vCPUs (AMD EPYC, Intel Xeon).", "LDA single point of a slab, in VASP (57 atoms): 8,033 s on 32 vCPUs (AMD EPYC).", "LDA single point of a slab, in VASP, 12 runs (5 to 15 atoms): 192 to 3,329 s each on 16 vCPUs (AMD EPYC, Intel Xeon)."]}